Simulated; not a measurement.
{"formula": "PbTaSe2", "space_group": "P-6m2", "property": "sound speeds, the Debye temperature, and rough estimates of the thermal conductivity", "method": {"name": "Christoffel's equation for sound, starting from the crystal as relaxed in revPBE+D3", "program": "dft", "run_in": "revPBE+D3", "by_quantity": ["Debye temperature, longitudinal speed of sound, transverse speed of sound: revPBE+D3, from the elastic constants"], "in_general": "The elastic constants, from strained cells in the ground state's own method, give the speeds and the Debye temperature. Cahill's model gives the conductivity of a glass, and Slack's formula a rough one for the crystal, with no scattering calculated and the anharmonicity guessed from Poisson's ratio. In our test on 51 measured crystals, with r²SCAN's elastic constants, Slack's was typically off by a factor of 2.6, either way. The ground state's own program gives the stresses. Our own scripts fit the elastic constants to them, and apply the published formulas."}, "caution": "Some of these results are doubtful; see the notes after them.", "values": {"longitudinal_sound_speed_of_a_polycrystal_in_km/s": 3.2, "shear_sound_speed_of_a_polycrystal_in_km/s": 1.47, "Debye_mean_of_the_sound_speeds_in_km/s": 1.22, "highest_sound_speed_in_any_direction_in_km/s": 4.41, "lowest_sound_speed_in_any_direction_in_km/s": 0.46, "acoustic_impedance_of_a_polycrystal_in_MRayl": 31.0, "Debye_temperature_from_the_elastic_constants_in_K": 127, "least_lattice_thermal_conductivity_at_300_K_by_Cahill's_model_in_W/(m_K)": 0.4, "lattice_thermal_conductivity_at_300_K_by_Slack's_formula_in_W/(m_K)": null}, "structure": {"cell": {"a": 3.404, "c": 9.323}, "sites": [["Pb", "1a", 0, 0, 0], ["Ta", "1d", "1/3", "2/3", 0.5], ["Se", "2g", 0, 0, 0.3206]], "relaxed_in": "revPBE+D3", "starting_structure": "a measured one from the Crystallography Open Database"}, "notes_on_the_results": {"notes": ["Sound, from the elastic constants by the DFT code's revPBE+D3: in a polycrystal 3.20 km/s lengthwise and 1.47 in shear, from a bulk modulus of 71.0 GPa, a shear modulus of 21.0 GPa and a density of 9.69 g/cm³. Its acoustic impedance is 31.0 MRayl.", "The three waves' speeds in km/s are 3.83, 2.31 and 0.46 along a; 4.41, 0.46 and 0.46 along c. Over all directions they range from 0.46 to 4.41.", "Debye temperature: 127 K, from a mean speed of 1.22 km/s, which is over the single crystal's directions and weights the slowest waves most.", "Cahill's model gives 0.40 W/(m K) at 300 K for the conductivity that its lattice would have as a glass, which is roughly the least that it could have.", "In revPBE+D3 it is a metal, whose electrons carry and scatter heat, so Slack's estimate is left out.", "A strain moves atoms by up to 0.07 Å, so a constant may depend on the strain's size."]}, "run_times": {"this_calculation": ["revPBE+D3 relaxation in a fixed cell for the elastic constants, 5 runs (4 atoms, 3,872 k-points): from 11 s (4 steps) to 75 s (6 steps) on 16 vCPUs (AMD EPYC), summing to 3.1 min.", "revPBE+D3 single point for the elastic constants (4 atoms, 3,872 k-points): 13 s on 4 vCPUs (AMD EPYC).", "Together these used 50 vCPU-minutes."]}}